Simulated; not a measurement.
{"formula": "MgFe2O5", "space_group": "Cmcm", "property": "a calculation that gave no result", "of": {"calculation": "magnetocrystalline anisotropy", "settings": {"functional": "r2SCAN", "self-consistent": false}}, "method": {"name": "magnetocrystalline anisotropy, for the crystal as relaxed in r²SCAN+U (U = 2.5 eV on Fe)", "program": "dft"}, "notes": ["The remaining notes are on the crystal's structure and ground state.", "In our tests on oxides, the gap in r²SCAN with a U missed measured ones by 0.5 eV on average, and was about as often too wide as too narrow.", "r²SCAN+U can choose the wrong magnetic order, or give one to a crystal that really has none."], "caution": "The crystal's structure or ground state is in some doubt; see the notes after the results.", "structure": {"cell": {"a": 3.943, "b": 9.425, "c": 9.483}, "sites": [["Mg", "4c", 0, 0.2088, 0.25], ["Fe", "8f", 0, 0.1389, 0.5582], ["O", "4c", 0, 0.7818, 0.25], ["O", "8f", 0, 0.0446, 0.1146], ["O", "8f", 0, 0.3095, 0.0537]], "relaxed_in": "r²SCAN+U (U = 2.5 eV on Fe)", "starting_structure": "a calculated one from the Alexandria database"}, "ground_state": {"method": "r²SCAN+U", "program": "dft", "energy_above_hull_meV_per_atom": 156, "magnetic_order": "antiferromagnetic"}, "notes_on_the_results": {"notes": ["The anisotropy is not settled, since the spins' response to spin–orbit coupling comes out unstable. An unstable response may be the method's fault, or the calculated collinear order may be no minimum.", "The remaining notes are on the crystal's structure and ground state.", "In its magnetic order, a distortion shifts atoms by up to 0.01 Å, which is averaged out in the structure that is given."]}, "run_times": {"this_calculation": ["r²SCAN single point with force-theorem magnetic anisotropy, stopped by an error, 3 runs (32 atoms, 48 k-points, spin-polarised): 62 to 99 s each on 16 vCPUs (AMD EPYC), summing to 3.7 min."]}}